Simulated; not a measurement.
{"formula": "Zr2IrGa", "space_group": "P2_1/m", "property": "orbital make-up of the electronic states", "method": {"name": "r²SCAN, with Löwdin's projections of the states", "program": "our DFT code", "known_error": "In our tests on 61 crystals, our DFT code and VASP agreed within 0.05 eV on a centre and 1 point on a share nine times in ten, but another choice of orbitals often changes a share by 10 to 60% of itself, and typically moves a centre by 0.1 eV, or by 0.3 for an early metal's d and 0.7 for a metal's p."}, "notes": ["Our DFT code projects the states on free atoms' orbitals, made orthogonal by Löwdin's method, and our own script averages over energy, so counts and shares are approximate.", "A shell's centre is the mean energy of the middle 80% of its filled states, over all its element's atoms, and its marks are the means around their 10% and 90% points. Its count includes its share of the bonds, so a formally empty shell has one too.", "Energies are from the Fermi level, and states are counted down to −12 eV, or −17 for Zr 4d, Ga 4s and Ga 4p. A shell may have gaps between its marks, so its centre is a mean and needn't be a level. Weight in a distant band can pull a mark far out, and the centre too.", "Densities of states are of both spins, and are converged to about 5%, except beside narrow peaks and in dips. Those at the Fermi level are averaged over about 0.1 eV, so beside a steep edge they take in its tail.", "The rest of the states lies in shells that aren't named, such as most elements' outer s, or in no orbital, as between the atoms. Most metals' empty p shells aren't projected on, so their neighbours' counts and shares take in part of that weight.", "These states are calculated without spin–orbit coupling, which would split Ir 5d."], "structure": {"cell": {"a": 5.501, "b": 4.197, "c": 7.067, "beta": 110.38}, "sites": [["Zr", "2e", 0.2012, 0.25, 0.4376], ["Zr", "2e", 0.2316, 0.25, 0.9155], ["Ir", "2e", 0.6539, 0.25, 0.2918], ["Ga", "2e", 0.6798, 0.25, 0.7879]], "relaxed_in": "r²SCAN", "starting_structure": "a calculated one from the Alexandria database"}, "values": {"filled_shells": {"Zr 4d": {"electrons_per_atom": 2.9, "centre_eV": -2.38, "lower_mark_eV": -5.1, "upper_mark_eV": -0.4}, "Ir 5d": {"electrons_per_atom": 7.9, "centre_eV": -3.33, "lower_mark_eV": -4.3, "upper_mark_eV": -2.0}, "Ga 4s": {"electrons_per_atom": 1.2, "centre_eV": -6.72, "lower_mark_eV": -8.2, "upper_mark_eV": -2.2}, "Ga 4p": {"electrons_per_atom": 2.5, "centre_eV": -2.56, "lower_mark_eV": -5.1, "upper_mark_eV": -0.5}}, "states_at_the_fermi_level_per_eV_per_atom": 0.53, "mean_states_per_eV_per_atom_in_ranges_from_the_fermi_level": {"−1.5 to 0 eV": 0.72, "−0.3 to 0 eV": 0.57, "0 to 0.3 eV": 0.62, "0 to 1.5 eV": 0.73}, "shares_at_the_fermi_level_percent": {"Zr 4d": 65, "Ir 5d": 12, "Ga 4p": 12, "Ga 4s": 1, "the rest": 9}, "states_at_the_fermi_level_per_eV_per_atom_of_its_element": {"Zr 4d": 0.7, "Ir 5d": 0.26, "Ga 4s": 0.019, "Ga 4p": 0.26}}, "ground_state": {"method": "r²SCAN", "program": "our DFT code", "energy_above_hull_meV_per_atom": 9, "magnetic_order": "none"}, "notes_on_the_results": {"notes": ["Within 1.5 eV of the Fermi level the density of states, per eV and atom and averaged over about 0.1 eV, is highest (0.99) at −1.30 eV. Within 1.5 eV of the Fermi level it is lowest (0.51) at −0.05 eV."]}, "run_times": {"this_property": ["Our DFT code, r²SCAN single point with density of states (8 atoms, 378 k-points, 2,080-point k-mesh for the density of states): 27 s on 16 vCPUs (AMD EPYC)."]}}